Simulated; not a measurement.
{"formula": "YbAgSe2", "space_group": "P2_12_12_1", "property": "Bader charges", "method": {"name": "r²SCAN+rVV10, with Bader's analysis of the density", "program": "our DFT code", "known_error": "In our tests on over 100 crystals, our DFT code's and VASP's mean charges of an element differed by 0.01 e in the median, and by about 0.3 e at most, in perchlorates, where our DFT code's match a calculation with all the electrons."}, "notes": ["A Bader charge is not an oxidation state: in a salt it's usually smaller, and in an alloy it also counts how the atoms share the space.", "Our own script averages the atoms' charges, and gives any maximum of the density on a bond between two like atoms of a non-metal or metalloid to those atoms.", "Electrons between the atoms, as in an electride, count as an atom's unless the density has a maximum there.", "The values leave out spin–orbit coupling.", "The remaining notes are on the crystal's structure and ground state.", "r²SCAN binds trivalent Yb too weakly, by about 0.6 eV for each Yb atom beyond its usual error, and divalent YbCl₂ by 0.4, in our tests against measurement. It also puts Yb's filled 4f levels too high, which narrows the gap of a compound of divalent Yb or closes it.", "r²SCAN+rVV10 can give a metal moments that are too large, or that the real one lacks, and can choose the wrong order."], "caution": "The crystal's structure or ground state is in some doubt; see the notes after the results.", "values": {"mean_charges_e": {"Ag": 0.34, "Yb": 1.73, "Se": -1.03}, "mean_basin_volumes_Å3": {"Ag": 21.0, "Yb": 15.2, "Se": 29.7}}, "structure": {"cell": {"a": 4.189, "b": 6.66, "c": 13.719}, "sites": [["Ag", "4a", -0.0033, 0.2029, 0.3737], ["Yb", "4a", 0.2674, 0.297, 0.8738], ["Se", "4a", 0.2329, -0.0043, 0.5246], ["Se", "4a", 0.267, 0.4043, 0.2268]], "relaxed_in": "r²SCAN+rVV10", "starting_structure": "a calculated one from the Materials Project"}, "ground_state": {"method": "r²SCAN+rVV10", "program": "our DFT code", "energy_above_hull_meV_per_atom": 21, "magnetic_order": "antiferromagnetic"}, "notes_on_the_results": {"notes": ["The remaining notes are on the crystal's structure and ground state.", "Another structure of this formula, one built by analogy in space group I4_1/amd, lies 21 meV per atom below the crystal.", "With an open 4f shell on Yb, the crystal may really have a gap: in our tests r²SCAN left none in NaYbS₂, to which HSE06 gave 2.2 eV."]}, "run_times": {"this_property": ["Our DFT code, r²SCAN+rVV10 single point with Bader charges (32 atoms, 120 k-points, spin-polarised): 29 min on 16 vCPUs (AMD EPYC)."]}}